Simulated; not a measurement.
{"formula": "ZrRuPt2", "space_group": "P4/mmm", "property": "electric field gradients and quadrupole couplings", "method": {"name": "r²SCAN", "program": "dft", "known_error": "These runs use's own PAW data, which differ from the ground state's."}, "notes": ["The gradients are for atoms at rest. Vzz is the tensor's principal value of largest size. A coupling is the size of eQVzz/h, for the isotope's tabulated quadrupole moment Q (Stone, IAEA, INDC(NDS)-0833, 2021).", "Spin–orbit coupling is left out, which can move the gradients at and beside Pt. In our tests it moved some heavy elements' by next to nothing, and Bi's in Bi₂Se₃ by over half.", "We haven't compared a gradient at Pt with measurement, so the known error doesn't cover it."], "caution": "Some of these results are doubtful; see the notes after them.", "structure": {"cell": {"a": 3.926, "c": 4.097}, "sites": [["Zr", "1a", 0, 0, 0], ["Ru", "1c", 0.5, 0.5, 0], ["Pt", "2e", 0, 0.5, 0.5]], "relaxed_in": "r²SCAN", "starting_structure": "a calculated one from the Alexandria database"}, "values": {"sites": {"Zr": {"Vzz_1e21_V_per_m2": 0.07, "asymmetry": 0.0, "isotope": "91Zr", "quadrupole_coupling_size_MHz": 0.294, "highest_NQR_line_MHz": 0.088}, "Ru": {"Vzz_1e21_V_per_m2": -3.48, "asymmetry": 0.0, "isotope": "101Ru", "quadrupole_coupling_size_MHz": 38.8, "highest_NQR_line_MHz": 11.6}, "Pt": {"Vzz_1e21_V_per_m2": 5.96, "asymmetry": 0.43, "Vzz_axis": "at right angles to c"}}}, "ground_state": {"method": "r²SCAN", "program": "dft", "energy_above_hull_meV_per_atom": 27, "magnetic_order": "none"}, "notes_on_the_results": {"notes": ["By Löwdin's projections in the DFT code, Pt's d orbitals hold 8.86 electrons, and dxy + dx²−y² − (dxz + dyz)/2 − dz² is −0.01, with z along the axis of Vzz. These counts move charge from anions to cations, so they compare only between sites with like neighbours, and to about 0.03 electron. A positive imbalance makes Vzz more positive, but uneven p orbitals, which aren't counted, often outweigh it.", "The gradient at Pt is what is left of large parts that cancel.", "At Zr and Ru, a coarser mesh of k-points may change the gradient by up to a quarter, or by 0.04 × 10²¹ V/m² where it is small."]}, "run_times": {"this_property": ["r²SCAN single point with electric field gradients (4 atoms, 15,200 k-points): 72 s on 4 vCPUs (Intel Xeon).", "r²SCAN single point with electric field gradients on a coarser k-mesh as a check (4 atoms, 6,300 k-points): 73 s on 4 vCPUs (Intel Xeon).", "r²SCAN single point (4 atoms, 3,168 k-points): 19 s on 4 vCPUs (AMD EPYC).", "Together these used 11 vCPU-minutes."]}}